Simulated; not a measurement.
{"formula": "VRu6Ga5", "space_group": "Immm", "property": "orbital make-up of the electronic states", "method": {"name": "r²SCAN, with Löwdin's projections of the states", "program": "our DFT code", "known_error": "In our tests on 61 crystals, our DFT code and VASP agreed within 0.05 eV on a centre and 1 point on a share nine times in ten, but another choice of orbitals often changes a share by 10 to 60% of itself, and typically moves a centre by 0.1 eV, or by 0.3 for an early metal's d and 0.7 for a metal's p."}, "notes": ["Our DFT code projects the states on free atoms' orbitals, made orthogonal by Löwdin's method, and our own script averages over energy, so counts and shares are approximate.", "A shell's centre is the mean energy of the middle 80% of its filled states, over all its element's atoms, and its marks are the means around their 10% and 90% points. Its count includes its share of the bonds, so a formally empty shell has one too.", "Energies are from the Fermi level, and states are counted down to −12 eV, or −17 for V 3d, Ga 4s and Ga 4p. A shell may have gaps between its marks, so its centre is a mean and needn't be a level. Weight in a distant band can pull a mark far out, and the centre too.", "Densities of states are of both spins, and are converged to about 5%, except beside narrow peaks and in dips. Those at the Fermi level are averaged over about 0.1 eV, so beside a steep edge they take in its tail.", "The rest of the states lies in shells that aren't named, such as most elements' outer s, or in no orbital, as between the atoms. Most metals' empty p shells aren't projected on, so their neighbours' counts and shares take in part of that weight."], "values": {"filled_shells": {"V 3d": {"electrons_per_atom": 3.6, "centre_eV": -2.56, "lower_mark_eV": -4.5, "upper_mark_eV": -0.9}, "Ru 4d": {"electrons_per_atom": 7.4, "centre_eV": -2.23, "lower_mark_eV": -4.9, "upper_mark_eV": -0.4}, "Ga 4s": {"electrons_per_atom": 1.0, "centre_eV": -7.49, "lower_mark_eV": -9.5, "upper_mark_eV": -4.3}, "Ga 4p": {"electrons_per_atom": 2.1, "centre_eV": -3.88, "lower_mark_eV": -7.7, "upper_mark_eV": -1.2}}, "states_at_the_fermi_level_per_eV_per_atom": 0.64, "mean_states_per_eV_per_atom_in_ranges_from_the_fermi_level": {"−1.5 to 0 eV": 1.06, "−0.3 to 0 eV": 0.89, "0 to 0.3 eV": 0.37, "0 to 1.5 eV": 0.49}, "shares_at_the_fermi_level_percent": {"Ru 4d": 86, "Ga 4p": 6, "V 3d": 3, "Ga 4s": 1, "the rest": 3}, "states_at_the_fermi_level_per_eV_per_atom_of_its_element": {"V 3d": 0.25, "Ru 4d": 1.11, "Ga 4s": 0.012, "Ga 4p": 0.098}}, "structure": {"cell": {"a": 4.237, "b": 5.989, "c": 12.694}, "sites": [["V", "2a", 0, 0, 0], ["Ru", "4h", 0, 0.2477, 0.5], ["Ru", "8l", 0, 0.251, 0.1665], ["Ga", "2d", 0.5, 0, 0.5], ["Ga", "4i", 0, 0, 0.3319], ["Ga", "4j", 0.5, 0, 0.1617]], "relaxed_in": "r²SCAN", "starting_structure": "a calculated one from the Alexandria database"}, "ground_state": {"method": "r²SCAN", "program": "our DFT code", "energy_above_hull_meV_per_atom": 0, "magnetic_order": "none"}, "notes_on_the_results": {"notes": ["Within 1.5 eV of the Fermi level the density of states, per eV and atom and averaged over about 0.1 eV, is highest (1.22) at −1.10 eV. Within 1.5 eV of the Fermi level it is lowest (0.24) at +0.35 eV."]}, "run_times": {"this_property": ["Our DFT code, r²SCAN single point with density of states (12 atoms, 9×9×9 k-mesh, 16×16×16 k-mesh for the density of states): 52 s on 16 vCPUs (AMD EPYC)."]}}